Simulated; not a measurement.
{"formula": "NaTbS2", "space_group": "R-3m", "property": "lattice thermal conductivity", "of": {"temperature_K": 600}, "method": {"name": "the phonons' Boltzmann equation with three-phonon, four-phonon and isotope scattering, and wave-like tunnelling between branches, on forces from r²SCAN", "program": "Our DFT code, phono3py 4.13 and FourPhonon 1.3, with our own scripts for the force constants", "known_error": "In our test of r²SCAN near 300 K on 7 crystals with such strongly damped phonons, it was typically a factor of 1.4 from the measured value, and mostly too low."}, "notes": ["The crystal is taken as perfectly ordered, and any mixing of its elements on one kind of site, as in a solid solution, would usually lower the conductivity, and greatly if their masses differ widely.", "The conductivity is a mean over directions, for the perfect lattice as it is at 0 K, whether or not that survives to this temperature.", "The force constants were fitted to the forces in 108 randomly displaced supercells, with Born charges found by perturbation theory in our DFT code with r²SCAN.", "The strongest bonds set the cubic forces' share, which says little of a loosely held atom.", "The carriers' medians are weighted by the heat that each mode carries, and that of the free path needn't be the product of the other two. These medians follow whichever modes still carry the heat, so more scattering can raise them.", "The carriers' speed along a direction is only its part that way, and the figures that name no direction are of the mean.", "Branches are counted from the lowest at each wavevector.", "The phonons' mesh has 3,249 wavevectors, and a listed mode's share of the heat is that of all its equivalent wavevectors together. The modes nearest Γ also stand for the longer waves that the mesh misses, so their shares, and those of the lowest frequencies, depend on the mesh. The four-phonon rates are sampled at random, so the lifetime and share of a mode that is scattered mostly that way can be far off.", "Tunnelling between branches is in the conductivity, and is left out of the shares of the heat and of the medians.", "The grains' walls are taken to scatter every phonon. The values by axis within one grain have the bulk crystal's tunnelling.", "The 4f levels of Tb, which scatter phonons and hold heat in a real crystal, are left out.", "Wavevectors q are in the reciprocal axes of the conventional cell.", "Our tests of these vibrations against measurement had no crystal with a partly filled 4f shell in the core.", "The remaining notes are on the crystal's structure and ground state.", "Tb is calculated as trivalent, with its 4f electrons held in the core, so their moment and levels are left out. Its PAW file is pslibrary's, regenerated with an added f projector that was set by agreement with VASP.", "The gap in r²SCAN is usually too narrow, but the 4f levels that are left out, above all Pr's and Tb's, can really lie inside a wide gap, and make the real one narrower still."], "caution": "Some of these results are doubtful; see the notes after them.", "structure": {"cell": {"a": 3.99, "c": 19.867}, "sites": [["Na", "3a", 0, 0, 0], ["Tb", "3b", 0, 0, 0.5], ["S", "6c", 0, 0, 0.2431]], "relaxed_in": "r²SCAN", "starting_structure": "a calculated one from the Materials Project"}, "values": {"conductivity_W_per_m_K": 1.9, "conductivity_by_axis_W_per_m_K": {"a": 2.4, "b": 2.4, "c": 1.0}, "isotopically_pure_conductivity_W_per_m_K": 1.9, "conductivity_in_100_nm_grains_W_per_m_K": 1.6, "conductivity_by_axis_within_one_100_nm_grain_W_per_m_K": {"a": 2.0, "b": 2.0, "c": 0.66}, "frequency_below_which_heat_is_carried_in_100_nm_grains_cm-1": {"50%": 74, "90%": 139}, "percent_of_heat_by_the_lowest_three_branches_in_100_nm_grains": 88, "lattice_thermal_diffusivity_mm2_per_s": 1.1, "isochoric_heat_capacity_MJ_per_m3_K": 1.78, "heat_carriers": {"median_free_path_nm": 9.1, "median_speed_km_per_s": 2.4, "median_lifetime_ps": 3.8, "percent_of_heat_capacity_that_carries_half_the_heat": 2.3}, "heat_carriers_along_the_best_direction": {"median_speed_km_per_s": 1.7, "median_lifetime_ps": 3.5, "percent_of_heat_capacity_that_carries_half_the_heat": 1.9}, "heat_carriers_along_the_worst_direction": {"median_speed_km_per_s": 2.0, "median_lifetime_ps": 13, "percent_of_heat_capacity_that_carries_half_the_heat": 0.08}, "frequency_below_which_heat_is_carried_cm-1": {"50%": 67, "90%": 121}, "percent_of_heat_by_frequency_cm-1": {"0 to 25": 14, "25 to 50": 21, "50 to 75": 24, "75 to 100": 21, "100 to 125": 10, "125 to 150": 2, "150 to 175": 1, "175 to 200": 1, "200 to 225": 2, "over 225": 3}, "percent_of_heat_by_branch": {"1": 16, "2": 35, "3": 39, "4": 1, "5": 1, "6": 1, "7 to 12": 6}, "modes_that_carry_the_most_heat": [{"branch": 3, "at": "q = (1/19, 0, 0)", "equivalent_wavevectors": 6, "frequency_cm-1": 26, "speed_km_per_s": 5.1, "lifetime_ps": 24, "percent_of_heat": 4.9}, {"branch": 2, "at": "q = (1/19, 0, 1/3)", "equivalent_wavevectors": 6, "frequency_cm-1": 20, "speed_km_per_s": 2.6, "lifetime_ps": 76, "percent_of_heat": 3.9}, {"branch": 3, "at": "q = (0, 0, 1/3)", "equivalent_wavevectors": 2, "frequency_cm-1": 22, "speed_km_per_s": 3.8, "lifetime_ps": 72, "percent_of_heat": 3.6}, {"branch": 1, "at": "q = (1/19, 0, 1/3)", "equivalent_wavevectors": 6, "frequency_cm-1": 19, "speed_km_per_s": 2.5, "lifetime_ps": 34, "percent_of_heat": 1.7}, {"branch": 2, "at": "q = (1/19, 0, 0)", "equivalent_wavevectors": 6, "frequency_cm-1": 16, "speed_km_per_s": 3.0, "lifetime_ps": 23, "percent_of_heat": 1.6}, {"branch": 3, "at": "q = (0, 1/19, 1/3)", "equivalent_wavevectors": 6, "frequency_cm-1": 32, "speed_km_per_s": 4.2, "lifetime_ps": 12, "percent_of_heat": 1.6}, {"branch": 1, "at": "q = (0, 1/19, 1/3)", "equivalent_wavevectors": 6, "frequency_cm-1": 20, "speed_km_per_s": 2.6, "lifetime_ps": 28, "percent_of_heat": 1.5}, {"branch": 2, "at": "q = (2/19, 0, 1/3)", "equivalent_wavevectors": 6, "frequency_cm-1": 31, "speed_km_per_s": 2.6, "lifetime_ps": 33, "percent_of_heat": 1.3}], "heat_capacity_weighted_anharmonic_linewidth_percent_of_frequency": 5.3, "that_linewidth_without_four_phonon_scattering_percent": 3.3, "cubic_forces_at_classical_thermal_displacements_percent_of_harmonic": 28, "four_phonon_percent_of_heat_carrying_phonons_scattering": 17, "tunnelling_percent_of_conductivity": 7}, "ground_state": {"method": "r²SCAN", "program": "our DFT code", "energy_above_hull_meV_per_atom": 0, "magnetic_order_without_4f_moments": "none"}, "notes_on_the_results": {"notes": ["The conductivity would be 24% higher without four-phonon scattering, and 1% lower in the relaxation-time approximation.", "Our own correction for the longest sound waves, which phono3py's mesh samples poorly, gives 8% of the conductivity.", "Tunnelling isn't calculated again for the mean values without four-phonon scattering, with one isotope of each element and in grains, but is held at 0.13 W/(m K).", "By the fitted force constants, the lowest optical mode at Γ is 120 cm⁻¹, moving the atoms mostly perpendicular to c, with 75% of its kinetic energy on Na and 21% on Tb; and the lowest mode of the waves that double the cell, at q = (0, 0, 3/2), is 41 cm⁻¹, moving the atoms mostly perpendicular to c, with 79% of its kinetic energy on Tb and 21% on S.", "At 600 K its phonons are strongly damped. Heat then also shifts their frequencies, which is left out, and can change the value by a third or more.", "A separate calculation of its harmonic spectrum, by frozen waves, found no imaginary mode at its own wavevectors.", "The remaining notes are on the crystal's structure and ground state.", "Learned potentials relaxed some other structures of this formula and put them higher, and DFT didn't calculate them, so one may still be lower."]}, "run_times": {"this_property": ["Drawing of randomly displaced supercells: 1 s on 4 vCPUs (AMD EPYC).", "Our DFT code, r²SCAN single point, 16 runs: from 9 s (32 atoms, 12 k-points) to 22 s (32 atoms, 24 k-points) on 16 vCPUs, summing to 3.6 min.", "Our DFT code, r²SCAN single point, 96 runs: from 7 s (16 atoms, 2×2×2 k-mesh) to 28 s (32 atoms, 2×2×2 k-mesh) on 4 vCPUs (AMD EPYC), summing to 27 min.", "Our DFT code, r²SCAN DFPT permittivity and Born charges with their ground state (4 atoms, 108 k-points, 256-point k-mesh for the field's response in a reduced basis, 400-point k-mesh for the sum of the electric susceptibility): 60 s on 4 vCPUs (AMD EPYC).", "phono3py and FourPhonon, phonon Boltzmann transport with three-phonon scattering and randomly sampled four-phonon processes, after a fit of force constants to given forces (4 atoms, 3,249 three-phonon q-points): 2.0 min on 16 vCPUs (Intel Xeon).", "Together these used 3.4 vCPU-hours."]}}